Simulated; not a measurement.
{"material": "LaInO₃/BaZrO₃ on BaZrO₃(001)", "family": "junctions of perovskite oxides", "design": {"substrate": "BaZrO3", "face": "001", "first": "LaInO3", "second": "BaZrO3"}, "junction": "LaInO₃/BaZrO₃ on BaZrO₃(001)", "structure": "perovskite", "substrate": "BaZrO₃", "face": "(001)", "method": {"program": "dft", "version": "0.2.0 for most permittivities and relaxations of superlattices", "settings": "PAW at 520 eV. Each layer is relaxed in r²SCAN as a strained bulk crystal. Its band edges are those of a dielectric-dependent hybrid, which is PBE0 with its share of exact exchange set once to the inverse of the layer's electronic permittivity in r²SCAN. r²SCAN adds the shifts from a finer k-mesh and from spin–orbit coupling. The potentials at the atoms of an r²SCAN superlattice line up the two layers, whose middles are held while the interfaces relax, and the barriers are the mean of its two interfaces'."}, "check_against_measurements": {"summary": "The barrier for holes was compared with five measured junctions (Schafranek et al., 2011; Treske et al., 2015; Baniecki et al., 2017; Kim et al., 2019; Hoffmann et al., 2026), which are too few for a verdict. Two of the five are photoemission values that their authors think 0.3 and 0.4 eV too small, and two more junctions were left out since laboratories disagree. Its mean error was 0.58 eV in a value, more than the measured values' mean size of 0.34 eV, and 0.43 eV in a change between two junctions, which beats predicting no change (0.73 eV) only through one of the five. Two barriers calculated as 1.1 eV were measured as 0.16 and 0.30 eV, and one calculated as −0.54 eV as 0.15 eV. HSE06, which hadn't been chosen beforehand, did better on the same five, with 0.37 eV in a value and 0.16 eV in a change. The barrier for electrons did worse than predicting no change, with a mean error of 1.2 eV on six junctions, whose values were derived from valence offsets and gaps, or from tunnelling fits that their authors call underestimates (Kim et al., 2017 and 2019; Cho et al., 2021). Alloys and the gaps are unchecked.", "properties": {"barrier for holes": {"bar": "missed, with too few cases, an error in a change of 0.43 eV, against a bar of 0.35 and 0.73 for predicting no change, and an error in a value of 0.58 eV, against a bar of 0.17", "least_change_taken_as_resolved": "0.75 eV"}}, "failed": {"barrier for electrons": "an error in a change of 0.83 eV, against a bar of 0.13 and 0.27 for predicting no change"}}, "warnings": "An alloy is one small ordered cell, the interfaces are undoped, and the atoms don't vibrate. Whether a layer could be grown, or would relax its strain, separate or take another structure, is untested. Each bulk layer keeps a centre of inversion, so a ferroelectric is calculated unpolarised. The superlattice's free planes can polarise. In five junctions with a titanate, barring their moves in the plane changed the r²SCAN line-up by up to 0.05 eV. Relaxed in the DFT code's r²SCAN, eleven alloys' lattice constants lay from 0.1% below to 0.8% above the interpolated ones, so an alloy's strains can be out by that much. Two B cations in equal amounts are in rock-salt order, whose gap may be far from a random alloy's. The layers share an AO plane at one interface and a BO₂ plane at the other, and the barriers are the mean of the two. Those planes leave no charge even where the cations' valences differ, so any electron gas is left out.", "definitions": "The barrier for electrons is the second layer's conduction edge less the first's, and that for holes is the first's valence edge less the second's. Of the four methods, the last is the result, and the only one that the check against measurements speaks of. The substrate only sets the lattice in the plane. Strain is positive under tension, against a lattice that in an alloy is interpolated linearly between calculated ones.", "barriers_from_the_first_layer_into_the_second_eV": {"r²SCAN": {"electrons": 0.155, "holes": 0.199}, "HSE06": {"electrons": 0.234, "holes": 0.282}, "dielectric-dependent hybrid": {"electrons": 0.265, "holes": 0.291}, "that hybrid with spin–orbit coupling": {"electrons": 0.236, "holes": 0.288}}, "calculated_alignment": "straddling (type I)", "layers": [{"material": "LaInO₃", "is_an_ordered_model_of_an_alloy": false, "strains_along_the_cell_vectors_in_the_plane_percent": [1.85, 1.85], "principal_strains_in_the_plane_percent": [1.85, 1.85], "strain_along_the_growth_percent": -1.83, "mean_bonds_A": {"In–O": 2.186}, "mean_B_O_B_angles_degrees": {"in the plane": 145.7, "across the plane": 140.0}, "electronic_permittivity_r2scan": 4.52, "share_of_exact_exchange": 0.221, "orbitals_of_the_edges_r2scan": {"valence": {"O 2p": 0.944, "In 4d": 0.045, "La 4f": 0.008}, "conduction": {"O 2s": 0.238, "O 2p": 0.171, "In 5s": 0.342, "La 5s": 0.02, "La 6s": 0.22, "La 4f": 0.006}}, "gap_eV": {"r²SCAN": 3.378, "HSE06": 4.175, "dielectric-dependent hybrid": 4.639, "that hybrid with spin–orbit coupling": 4.639}, "structure_before_relaxing_A": {"symbols": ["O", "O", "O", "O", "O", "O", "O", "O", "O", "O", "O", "O", "In", "In", "In", "In", "La", "La", "La", "La"], "cell": [[5.947, 0.0, 0.0], [0.0, 5.947, 0.0], [0.0, 0.0, 8.1667]], "positions": [[1.338075, 1.635425, -0.204182], [4.311575, 1.338075, 0.204182], [1.635425, 4.608925, -0.204182], [4.608925, 4.311575, 0.204182], [0.297329, 0.0, 2.041675], [2.676171, 2.9735, 2.041675], [1.338075, 1.635425, 4.287532], [4.311575, 1.338075, 3.879168], [1.635425, 4.608925, 4.287532], [4.608925, 4.311575, 3.879168], [-0.297329, 0.0, 6.125025], [3.270829, 2.9735, 6.125025], [0.0, 0.0, 0.0], [2.9735, 2.9735, 0.0], [0.0, 0.0, 4.08335], [2.9735, 2.9735, 4.08335], [2.9735, 0.0, 2.041675], [0.0, 2.9735, 2.041675], [2.9735, 0.0, 6.125025], [0.0, 2.9735, 6.125025]]}, "structure_after_relaxing_A": {"symbols": ["O", "O", "O", "O", "O", "O", "O", "O", "O", "O", "O", "O", "In", "In", "In", "In", "La", "La", "La", "La"], "cell": [[5.947, 0.0, 0.0], [0.0, 5.947, 0.0], [0.0, 0.0, 8.1061]], "positions": [[1.173779, 1.801872, 7.634368], [4.147279, 1.171628, 0.471732], [1.799721, 4.775372, 7.634368], [4.773221, 4.145128, 0.471732], [0.682187, 0.281979, 2.026525], [2.291313, 3.255479, 2.026525], [1.173779, 1.801872, 4.524781], [4.147279, 1.171628, 3.581318], [1.799721, 4.775372, 4.524781], [4.773221, 4.145128, 3.581318], [5.264813, -0.281979, 6.079575], [3.655687, 2.691521, 6.079575], [-0.0, -0.0, 0.0], [2.9735, 2.9735, 0.0], [0.0, -0.0, 4.05305], [2.9735, 2.9735, 4.05305], [3.038422, -0.289477, 2.026525], [-0.064922, 2.684023, 2.026525], [2.908578, 0.289477, 6.079575], [0.064922, 3.262977, 6.079575]]}}, {"material": "BaZrO₃", "is_an_ordered_model_of_an_alloy": false, "strains_along_the_cell_vectors_in_the_plane_percent": [0.0, 0.0], "principal_strains_in_the_plane_percent": [0.0, 0.0], "strain_along_the_growth_percent": 0.01, "mean_bonds_A": {"Zr–O": 2.103}, "mean_B_O_B_angles_degrees": {"in the plane": 179.7, "across the plane": 179.6}, "electronic_permittivity_r2scan": 4.48, "share_of_exact_exchange": 0.223, "orbitals_of_the_edges_r2scan": {"valence": {"O 2p": 1.0}, "conduction": {"Zr 4d": 1.0}}, "gap_eV": {"r²SCAN": 3.732, "HSE06": 4.691, "dielectric-dependent hybrid": 5.195, "that hybrid with spin–orbit coupling": 5.163}, "structure_before_relaxing_A": {"symbols": ["O", "O", "O", "O", "O", "O", "O", "O", "O", "O", "O", "O", "Zr", "Zr", "Zr", "Zr", "Ba", "Ba", "Ba", "Ba"], "cell": [[5.947, 0.0, 0.0], [0.0, 5.947, 0.0], [0.0, 0.0, 8.41]], "positions": [[1.338075, 1.635425, -0.210258], [4.311575, 1.338075, 0.210258], [1.635425, 4.608925, -0.210258], [4.608925, 4.311575, 0.210258], [0.297338, 0.0, 2.1025], [2.676162, 2.9735, 2.1025], [1.338075, 1.635425, 4.415258], [4.311575, 1.338075, 3.994742], [1.635425, 4.608925, 4.415258], [4.608925, 4.311575, 3.994742], [-0.297338, 0.0, 6.3075], [3.270838, 2.9735, 6.3075], [0.0, 0.0, 0.0], [2.9735, 2.9735, 0.0], [0.0, 0.0, 4.205], [2.9735, 2.9735, 4.205], [2.9735, 0.0, 2.1025], [0.0, 2.9735, 2.1025], [2.9735, 0.0, 6.3075], [0.0, 2.9735, 6.3075]]}, "structure_after_relaxing_A": {"symbols": ["O", "O", "O", "O", "O", "O", "O", "O", "O", "O", "O", "O", "Zr", "Zr", "Zr", "Zr", "Ba", "Ba", "Ba", "Ba"], "cell": [[5.947, 0.0, 0.0], [0.0, 5.947, 0.0], [0.0, 0.0, 8.410526]], "positions": [[1.486929, 1.486549, 8.405404], [4.460429, 1.486951, 0.005122], [1.486571, 4.460049, 8.405404], [4.460071, 4.460451, 0.005122], [0.007461, -0.000198, 2.102632], [2.966039, 2.973302, 2.102632], [1.486929, 1.486549, 4.210385], [4.460429, 1.486951, 4.200141], [1.486571, 4.460049, 4.210385], [4.460071, 4.460451, 4.200141], [5.939539, 0.000198, 6.307895], [2.980961, 2.973698, 6.307895], [-0.0, -0.0, 0.0], [2.9735, 2.9735, 0.0], [-0.0, -0.0, 4.205263], [2.9735, 2.9735, 4.205263], [2.973296, -0.000427, 2.102632], [0.000204, 2.973073, 2.102632], [2.973704, 0.000427, 6.307895], [-0.000204, 2.973927, 6.307895]]}}], "superlattice": {"thicknesses_A": {"BaZrO₃": 23.1, "LaInO₃": 26.3}, "atoms_held": [1, 3, 6, 8, 11, 14, 17, 20, 23, 26, 29, 31, 34, 36, 39, 42, 45, 48, 51, 53, 56, 59, 63, 66, 70, 73, 76, 79, 82, 85, 89, 92, 95, 98, 102, 105, 108, 111, 115, 118], "structure_before_relaxing_A": {"symbols": ["O", "O", "O", "O", "O", "O", "O", "O", "O", "O", "O", "O", "O", "O", "O", "O", "O", "O", "O", "O", "O", "O", "O", "O", "O", "O", "O", "O", "O", "O", "O", "O", "O", "Zr", "Zr", "Zr", "Zr", "Zr", "Zr", "Zr", "Zr", "Zr", "Zr", "Zr", "Ba", "Ba", "Ba", "Ba", "Ba", "Ba", "Ba", "Ba", "Ba", "Ba", "Ba", "O", "O", "O", "O", "O", "O", "O", "O", "O", "O", "O", "O", "O", "O", "O", "O", "O", "O", "O", "O", "O", "O", "O", "O", "O", "O", "O", "O", "O", "O", "O", "O", "O", "O", "O", "O", "O", "O", "O", "In", "In", "In", "In", "In", "In", "In", "In", "In", "In", "In", "In", "In", "La", "La", "La", "La", "La", "La", "La", "La", "La", "La", "La", "La", "La"], "cell": [[5.947, 0.0, 0.0], [0.0, 5.947, 0.0], [0.0, 0.0, 49.473772]], "positions": [[1.486929, 1.486549, 49.468649], [1.486929, 1.486549, 8.405404], [1.486929, 1.486549, 16.81593], [4.460429, 1.486951, 8.415648], [4.460429, 1.486951, 16.826174], [1.486571, 4.460049, 49.468649], [1.486571, 4.460049, 8.405404], [1.486571, 4.460049, 16.81593], [4.460071, 4.460451, 8.415648], [4.460071, 4.460451, 16.826174], [0.007461, 5.946802, 2.102632], [0.007461, 5.946802, 10.513158], [0.007461, 5.946802, 18.923684], [2.966039, 2.973302, 2.102632], [2.966039, 2.973302, 10.513158], [2.966039, 2.973302, 18.923684], [1.486929, 1.486549, 4.210385], [1.486929, 1.486549, 12.620911], [1.486929, 1.486549, 21.031437], [4.460429, 1.486951, 4.200141], [4.460429, 1.486951, 12.610667], [4.460429, 1.486951, 21.021193], [1.486571, 4.460049, 4.210385], [1.486571, 4.460049, 12.620911], [1.486571, 4.460049, 21.031437], [4.460071, 4.460451, 4.200141], [4.460071, 4.460451, 12.610667], [4.460071, 4.460451, 21.021193], [5.939539, 0.000198, 6.307895], [5.939539, 0.000198, 14.718421], [2.980961, 2.973698, 6.307895], [2.980961, 2.973698, 14.718421], [2.980961, 2.973698, 23.128947], [-0.0, -0.0, -0.0], [-0.0, -0.0, 8.410526], [-0.0, -0.0, 16.821052], [2.9735, 2.9735, 8.410526], [2.9735, 2.9735, 16.821052], [-0.0, -0.0, 4.205263], [-0.0, -0.0, 12.615789], [-0.0, -0.0, 21.026315], [2.9735, 2.9735, 4.205263], [2.9735, 2.9735, 12.615789], [2.9735, 2.9735, 21.026315], [2.973296, 5.946573, 2.102632], [2.973296, 5.946573, 10.513158], [2.973296, 5.946573, 18.923684], [0.000204, 2.973073, 2.102632], [0.000204, 2.973073, 10.513158], [0.000204, 2.973073, 18.923684], [2.973704, 0.000427, 6.307895], [2.973704, 0.000427, 14.718421], [5.946796, 2.973927, 6.307895], [5.946796, 2.973927, 14.718421], [5.946796, 2.973927, 23.128947], [1.173779, 1.801872, 24.68374], [1.173779, 1.801872, 32.78984], [1.173779, 1.801872, 40.89594], [4.147279, 1.171628, 25.627204], [4.147279, 1.171628, 33.733304], [4.147279, 1.171628, 41.839404], [4.147279, 1.171628, 0.471732], [1.799721, 4.775372, 24.68374], [1.799721, 4.775372, 32.78984], [1.799721, 4.775372, 40.89594], [4.773221, 4.145128, 25.627204], [4.773221, 4.145128, 33.733304], [4.773221, 4.145128, 41.839404], [4.773221, 4.145128, 0.471732], [0.682187, 0.281979, 27.181997], [0.682187, 0.281979, 35.288097], [0.682187, 0.281979, 43.394197], [2.291313, 3.255479, 27.181997], [2.291313, 3.255479, 35.288097], [2.291313, 3.255479, 43.394197], [1.173779, 1.801872, 29.680253], [1.173779, 1.801872, 37.786353], [1.173779, 1.801872, 45.892453], [4.147279, 1.171628, 28.73679], [4.147279, 1.171628, 36.84289], [4.147279, 1.171628, 44.94899], [1.799721, 4.775372, 29.680253], [1.799721, 4.775372, 37.786353], [1.799721, 4.775372, 45.892453], [4.773221, 4.145128, 28.73679], [4.773221, 4.145128, 36.84289], [4.773221, 4.145128, 44.94899], [5.264813, 5.665021, 23.128947], [5.264813, 5.665021, 31.235047], [5.264813, 5.665021, 39.341147], [5.264813, 5.665021, 47.447247], [3.655687, 2.691521, 31.235047], [3.655687, 2.691521, 39.341147], [3.655687, 2.691521, 47.447247], [-0.0, -0.0, 25.155472], [-0.0, -0.0, 33.261572], [-0.0, -0.0, 41.367672], [2.9735, 2.9735, 25.155472], [2.9735, 2.9735, 33.261572], [2.9735, 2.9735, 41.367672], [2.9735, 2.9735, 0.0], [-0.0, -0.0, 29.208522], [-0.0, -0.0, 37.314622], [-0.0, -0.0, 45.420722], [2.9735, 2.9735, 29.208522], [2.9735, 2.9735, 37.314622], [2.9735, 2.9735, 45.420722], [3.038422, 5.657523, 27.181997], [3.038422, 5.657523, 35.288097], [3.038422, 5.657523, 43.394197], [5.882078, 2.684023, 27.181997], [5.882078, 2.684023, 35.288097], [5.882078, 2.684023, 43.394197], [2.908578, 0.289477, 23.128947], [2.908578, 0.289477, 31.235047], [2.908578, 0.289477, 39.341147], [2.908578, 0.289477, 47.447247], [0.064922, 3.262977, 31.235047], [0.064922, 3.262977, 39.341147], [0.064922, 3.262977, 47.447247]]}, "structure_after_relaxing_A": {"symbols": ["O", "O", "O", "O", "O", "O", "O", "O", "O", "O", "O", "O", "O", "O", "O", "O", "O", "O", "O", "O", "O", "O", "O", "O", "O", "O", "O", "O", "O", "O", "O", "O", "O", "Zr", "Zr", "Zr", "Zr", "Zr", "Zr", "Zr", "Zr", "Zr", "Zr", "Zr", "Ba", "Ba", "Ba", "Ba", "Ba", "Ba", "Ba", "Ba", "Ba", "Ba", "Ba", "O", "O", "O", "O", "O", "O", "O", "O", "O", "O", "O", "O", "O", "O", "O", "O", "O", "O", "O", "O", "O", "O", "O", "O", "O", "O", "O", "O", "O", "O", "O", "O", "O", "O", "O", "O", "O", "O", "O", "In", "In", "In", "In", "In", "In", "In", "In", "In", "In", "In", "In", "In", "La", "La", "La", "La", "La", "La", "La", "La", "La", "La", "La", "La", "La"], "cell": [[5.947, 0.0, 0.0], [0.0, 5.947, 0.0], [0.0, 0.0, 49.473772]], "positions": [[1.235339, 1.677179, 49.065277], [1.486929, 1.486549, 8.405404], [1.503277, 1.470292, 16.754083], [4.460429, 1.486951, 8.415648], [4.475343, 1.504669, 16.895717], [1.67288, 4.72692, 49.065707], [1.486571, 4.460049, 8.405404], [1.466134, 4.442259, 16.739716], [4.460071, 4.460451, 8.415648], [4.445591, 4.47446, 16.884017], [0.215555, 5.97131, 2.090492], [0.007461, 5.946802, 10.513158], [0.189529, 5.939214, 18.927934], [2.755072, 2.999938, 2.128659], [2.966039, 2.973302, 10.513158], [2.768961, 2.999027, 18.925621], [1.528062, 1.429063, 4.310009], [1.486929, 1.486549, 12.620911], [1.472622, 1.527388, 21.241175], [4.489509, 1.500457, 4.126245], [4.460429, 1.486951, 12.610667], [4.410269, 1.430742, 20.785413], [1.438377, 4.409792, 4.311639], [1.486571, 4.460049, 12.620911], [1.639894, 4.619185, 21.315507], [4.433772, 4.48073, 4.128324], [4.460071, 4.460451, 12.610667], [4.564734, 4.385496, 20.799359], [5.882327, 0.000707, 6.309159], [5.939539, 0.000198, 14.718421], [3.034842, 2.97131, 6.308701], [2.980961, 2.973698, 14.718421], [3.35086, 2.754327, 23.035243], [-0.061008, 0.029145, 0.012671], [0.0, 0.0, 8.410526], [0.016718, -0.002641, 16.823819], [2.9735, 2.9735, 8.410526], [2.956322, 2.977053, 16.821449], [0.014084, -0.011746, 4.215781], [0.0, 0.0, 12.615789], [-0.020136, 0.03366, 21.034208], [2.957942, 2.959829, 4.193512], [2.9735, 2.9735, 12.615789], [3.015129, 3.032097, 21.025387], [2.97073, 5.90613, 2.149491], [2.973296, 5.946573, 10.513158], [2.978801, 5.958993, 18.913231], [-0.000558, 2.944225, 2.153107], [0.000204, 2.973073, 10.513158], [-0.005445, 2.963346, 18.88288], [2.979631, -0.006321, 6.314759], [2.973704, 0.000427, 14.718421], [5.94009, 2.966992, 6.315342], [5.946796, 2.973927, 14.718421], [5.993952, 3.085558, 23.120487], [1.381098, 1.623443, 24.747979], [1.173779, 1.801872, 32.78984], [1.178514, 1.803126, 40.892257], [4.25022, 1.203257, 25.555207], [4.147279, 1.171628, 33.733304], [4.157497, 1.18635, 41.850735], [4.217482, 1.182281, 0.176967], [1.913554, 4.805902, 24.714916], [1.799721, 4.775372, 32.78984], [1.795871, 4.775423, 40.891285], [4.790132, 4.162771, 25.607677], [4.773221, 4.145128, 33.733304], [4.764971, 4.159775, 41.852224], [4.790956, 4.213415, 0.18929], [0.693649, 0.257988, 27.202217], [0.682187, 0.281979, 35.288097], [0.69287, 0.291046, 43.388203], [2.30188, 3.270159, 27.184052], [2.291313, 3.255479, 35.288097], [2.287719, 3.263702, 43.392462], [1.176543, 1.802902, 29.673046], [1.173779, 1.801872, 37.786353], [1.166462, 1.812465, 45.903871], [4.158566, 1.179146, 28.698583], [4.147279, 1.171628, 36.84289], [4.146312, 1.165615, 44.962872], [1.797274, 4.765349, 29.703454], [1.799721, 4.775372, 37.786353], [1.818734, 4.796286, 45.90129], [4.787349, 4.133619, 28.732674], [4.773221, 4.145128, 36.84289], [4.7922, 4.138273, 44.970467], [5.405286, 5.923922, 23.054425], [5.26104, 5.667439, 31.23335], [5.264813, 5.665021, 39.341147], [5.347192, 5.727396, 47.441488], [3.659553, 2.686447, 31.232448], [3.655687, 2.691521, 39.341147], [3.605745, 2.729518, 47.417412], [0.070806, -0.044925, 25.151566], [0.0, 0.0, 33.261572], [0.002831, 0.004653, 41.365745], [2.994446, 2.968661, 25.164448], [2.9735, 2.9735, 33.261572], [2.972444, 2.979067, 41.366749], [3.004214, 3.018719, 0.004402], [0.003323, -0.009667, 29.209127], [0.0, 0.0, 37.314622], [0.022831, -6.4e-05, 45.407389], [2.98121, 2.982506, 29.205349], [2.9735, 2.9735, 37.314622], [2.957602, 2.981124, 45.41143], [3.053458, 5.68234, 27.12487], [3.038422, 5.657523, 35.288097], [3.048155, 5.665317, 43.401462], [5.897173, 2.665439, 27.191875], [5.882078, 2.684023, 35.288097], [5.875451, 2.687902, 43.399016], [2.951786, 0.27856, 23.156075], [2.905594, 0.289033, 31.231241], [2.908578, 0.289477, 39.341147], [2.933684, 0.301594, 47.469001], [0.070872, 3.262809, 31.229395], [0.064922, 3.262977, 39.341147], [0.031531, 3.244671, 47.464594]]}}, "run_times": ["r²SCAN relaxation of a strained layer in the DFT code, 4 runs (20 atoms): 42 to 77 s each on 16 vCPUs (AMD EPYC).", "r²SCAN bands and permittivity of a strained layer in the DFT code, 2 runs (20 atoms): 81 to 113 s each on 16 vCPUs (AMD EPYC).", "r²SCAN, HSE06, dielectric-dependent hybrid and spin–orbit levels of a strained layer in the DFT code, 2 runs (20 atoms): 133 to 157 s each on 16 vCPUs (AMD EPYC).", "r²SCAN relaxation of the superlattice (120 atoms): 223 s on 16 vCPUs (AMD EPYC)."]}